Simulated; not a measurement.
{"formula": "Sr4Hf3IrO12", "space_group": "P-1", "property": "electronic permittivity and Born charges", "method": {"name": "HSE06 perturbation theory, with the ions held, on the structure from r²SCAN, in its magnetic order", "program": "dft", "known_error": "In our tests of HSE06 on 15 magnetic insulators, beside four in which it gave no value or didn't finish, the electronic permittivity was typically 6% from the measured one, and no crystal's mean error was much over 10%, except in two compounds of Eu, whose values were 20 and 51% too high, but no tested crystal had a moment on a 4d or 5d metal."}, "notes": ["HSE06, or a U, can also open a gap in a crystal that is really a metal, and an insulator's response then doesn't apply to it.", "The indices and the reflectance, at normal incidence, hold well below the gap and above the vibrations, and the polarisability is by Clausius and Mossotti's relation. A single permittivity is a mean over directions, and the single index and the reflectance follow from the mean electronic permittivity. The principal indices are listed lowest first, and the birefringence is their spread.", "Tensors have x along a and y in the plane of a and b, and a Born tensor is that of the atom at its site's listed position, with a row for each direction of the field. An element's sites are numbered in the structure's order.", "The structure's stability wasn't tested in HSE06.", "The remaining notes are on the crystal's structure and ground state.", "Without a U, r²SCAN can turn an insulating oxide or halide with moments into a metal.", "The magnetic orders were compared without spin–orbit coupling, which is strong on Ir, and can change which is lowest.", "r²SCAN can give a metal moments that are too large, or that the real one lacks, and can choose the wrong order."], "caution": "Some of these results are doubtful; see the notes after them.", "structure": {"cell": {"a": 5.724, "b": 5.728, "c": 8.111, "alpha": 89.91, "beta": 90.11, "gamma": 90.4}, "sites": [["Sr", "2i", 0.0231, 0.5016, 0.2571], ["Sr", "2i", 0.4819, 0.0042, 0.7439], ["Hf", "1a", 0, 0, 0], ["Hf", "1b", 0, 0, 0.5], ["Hf", "1e", 0.5, 0.5, 0], ["Ir", "1h", 0.5, 0.5, 0.5], ["O", "2i", 0.0055, 0.9402, 0.7496], ["O", "2i", 0.2062, 0.2945, 0.9677], ["O", "2i", 0.2387, 0.2722, 0.531], ["O", "2i", 0.2681, 0.7661, 0.4714], ["O", "2i", 0.2946, 0.7943, 0.028], ["O", "2i", 0.4876, 0.4422, 0.2545]], "relaxed_in": "r²SCAN", "starting_structure": "a guess, made by putting other elements into another crystal's structure, and relaxing or resizing it with learned potentials"}, "values": {"electronic_permittivity": 4.38, "refractive_index": 2.09, "principal_refractive_indices": [2.064, 2.097, 2.114], "birefringence": 0.05, "reflectance_below_the_gap": 0.125, "electronic_polarisability_Å3_per_formula_unit": 33.6, "electronic_permittivity_tensor": [[4.35, 0.1, 0.01], [0.1, 4.38, 0], [0.01, 0, 4.4]], "born_charges_e": [{"site": "Sr1", "mean": 2.54, "tensor": [[2.66, -0.18, 0.06], [-0.04, 2.43, -0.02], [0.08, -0.01, 2.52]]}, {"site": "Sr2", "mean": 2.53, "tensor": [[2.37, 0.16, 0.02], [0.06, 2.68, -0.02], [0.02, 0.03, 2.54]]}, {"site": "Hf1", "mean": 5.59, "tensor": [[5.53, 0.29, -0.01], [-0.26, 5.59, -0.3], [-0.02, 0.25, 5.66]]}, {"site": "Hf2", "mean": 6.15, "tensor": [[6.54, 0.43, 0.06], [-0.03, 6.55, 0.45], [0, -0.39, 5.38]]}, {"site": "Hf3", "mean": 5.93, "tensor": [[5.49, -0.24, 0.04], [0.27, 5.53, 0.41], [-0.05, -0.4, 6.78]]}, {"site": "Ir", "mean": 4.01, "tensor": [[3.87, 0.84, -0.21], [0.92, 3.74, -0.03], [-0.03, 0.21, 4.43]]}, {"site": "O1", "mean": -2.77, "tensor": [[-1.9, -0.12, -0.02], [-0.05, -2.04, 0], [0, -0.03, -4.36]]}, {"site": "O2", "mean": -2.76, "tensor": [[-3.11, -1.25, -0.07], [-1.23, -3.09, 0.03], [-0.07, 0.06, -2.08]]}, {"site": "O3", "mean": -2.63, "tensor": [[-3.2, -1.72, 0.1], [-1.67, -3.13, -0.04], [0.13, 0.03, -1.56]]}, {"site": "O4", "mean": -2.44, "tensor": [[-2.99, 1.3, 0.06], [1.39, -2.93, -0.09], [-0.01, 0.06, -1.41]]}, {"site": "O5", "mean": -2.73, "tensor": [[-3.08, 1.22, -0.07], [1.2, -3.06, -0.02], [-0.06, -0.03, -2.03]]}, {"site": "O6", "mean": -2.59, "tensor": [[-1.46, -0.09, 0], [-0.12, -1.57, -0.11], [-0.03, 0.06, -4.74]]}]}, "ground_state": {"method": "r²SCAN", "program": "dft", "energy_above_hull_meV_per_atom": 10, "magnetic_order": "ferromagnetic", "kind_of_order_is_decided_in_this_method": false}, "notes_on_the_results": {"notes": ["The crystal has no gap in r²SCAN, and a separate run found one of 1.10 eV in HSE06. That gap is without spin–orbit coupling, which could narrow or close it.", "Where the gap without exact exchange is narrow or closed, as it is here, HSE06's electronic permittivity can be far off.", "The remaining notes are on the crystal's structure and ground state.", "The magnetic order is undecided, since the lowest states are too close to rank with confidence.", "Spin–orbit coupling takes the ground state's largest spin moment from 0.47 to 0.27 μB."]}, "run_times": {"this_property": ["HSE06 single point (20 atoms, 36 k-points, spin-polarised): 66 s on 16 vCPUs (AMD EPYC).", "HSE06 DFPT permittivity and Born charges with their ground state (20 atoms, 36 k-points, further k-points of its own for the field's response, spin-polarised): 22 min on 32 vCPUs (Intel Xeon).", "Together these used 12 vCPU-hours."]}}